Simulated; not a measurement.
{"formula": "ScCu2Ga2", "space_group": "P4/nmm", "property": "Bader charges", "method": {"name": "r²SCAN, with Bader's analysis of the density", "program": "our DFT code", "known_error": "In our tests on over 100 crystals, our DFT code's and VASP's mean charges of an element differed by 0.01 e in the median, and by about 0.3 e at most, in perchlorates, where our DFT code's match a calculation with all the electrons."}, "notes": ["Sites are numbered by element in the order of the structure's list, and are given only where an element's atoms differ by 0.05 e or more.", "A Bader charge is not an oxidation state: in a salt it's usually smaller, and in an alloy it also counts how the atoms share the space.", "Our own script averages the atoms' charges, and gives any maximum of the density on a bond between two like atoms of a non-metal or metalloid to those atoms.", "Electrons between the atoms, as in an electride, count as an atom's unless the density has a maximum there."], "structure": {"origin_choice": 2, "cell": {"a": 3.877, "c": 10.401}, "sites": [["Sc", "2c", 0.25, 0.25, 0.2509], ["Cu", "2a", 0.75, 0.25, 0], ["Cu", "2c", 0.25, 0.25, 0.6406], ["Ga", "2b", 0.75, 0.25, 0.5], ["Ga", "2c", 0.25, 0.25, 0.8621]], "relaxed_in": "r²SCAN", "starting_structure": "a calculated one from the Alexandria database"}, "values": {"mean_charges_e": {"Sc": 1.61, "Cu": -0.58, "Ga": -0.23}, "charges_of_unlike_sites_e": {"Cu1": -0.35, "Cu2": -0.8, "Ga1": -0.07, "Ga2": -0.38}, "mean_basin_volumes_Å3": {"Sc": 12.2, "Cu": 16.0, "Ga": 16.9}}, "ground_state": {"method": "r²SCAN", "program": "our DFT code", "energy_above_hull_meV_per_atom": 53, "magnetic_order": "none"}, "notes_on_the_results": {"notes": ["The remaining notes are on the crystal's structure and ground state.", "Another structure of this formula, one from Alexandria in space group Immm, lies 16 meV per atom below the crystal."]}, "run_times": {"this_property": ["Our DFT code, r²SCAN single point with Bader charges (10 atoms, 588 k-points): 49 s on 4 vCPUs (Intel Xeon)."]}}